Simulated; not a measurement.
{"formula": "Mg2Pd4InSn", "space_group": "R-3m", "property": "optical response and colour of a metal", "method": {"name": "r²SCAN", "program": "dft", "known_error": "In our tests on 21 metals, its reflectance near 633 nm missed the measured one by 4 percentage points in the median, but by 19 to 28 in copper, TiN and AuAl₂, and in an earlier test by 38 in VN."}, "notes": ["The spectrum is that of independent particles, without local fields or spin–orbit coupling. The free electrons' damping isn't calculated, but taken as 0.1 eV. The transitions between bands are smeared by 0.1 eV, and their lifetimes, which would smooth peaks and dips, are left out.", "A reflectance is a flat surface's at normal incidence, and the colour is that of its mirror reflection in daylight. They and ε are means over polarisations. The film is free-standing and has that mean ε, and the sunlight is AM1.5G. The sphere is far smaller than the wavelength, and a value for a range is a mean over photon energy. The dip is the lowest clear local minimum from 390 to 750 nm, and its place is only rough.", "The lowest plasmon is taken as the first energy at which ε₁ rises through zero with an ε₂ under 2, or under 5 if that zero is sharp. The strongest peak of energy loss can lie far higher. Over 8 eV ε₁ often grazes zero, so the plasmon can be many eV wide, and another zero could have counted. Its energy hasn't been tested against measurement."], "values": {"unscreened_plasma_energy_of_free_electrons_eV": 6.79, "least_unscreened_plasma_energy_over_polarisations_eV": 6.12, "polarisation_of_plasmon_and_onset": "across c", "lowest_plasmon_eV": 11.97, "interband_onset_eV": null, "reflectance_percent": {"450 nm": 24, "550 nm": 50, "633 nm": 78, "650 nm": 82}, "permittivity_at_633_nm": {"ε1": -6.9, "ε2": 2.8}, "dip_in_reflectance": {"wavelength_nm": 480, "reflectance_percent": 20}, "interband_ε2": {"0.5 eV": 55, "0.75 eV": 14, "1 eV": 5.0, "1.25 eV": 2.3, "1.5 eV": 1.4, "2 eV": 2.3, "3 eV": 8.2, "5 eV": 5.6}, "plasmonic_quality_−ε1/ε2_at_633_nm": 2.4, "colour_CIELAB": {"L*": 77, "a*": 17, "b*": 35, "C*": 39}, "sunlight_absorbed_by_an_opaque_piece_percent": 26, "daylight_through_a_10_nm_film_percent": 68, "width_of_hyperbolic_range_eV": 0.0, "absorption_of_a_small_sphere_in_water_um2_per_um3": {"400 to 700 nm": 35, "700 to 1350 nm": 1.5}, "mean_interband_ε2_from_800_to_2500_nm": 11}, "structure": {"cell": {"a": 4.552, "c": 22.274}, "sites": [["Mg", "6c", 0, 0, 0.2508], ["Pd", "6c", 0, 0, 0.1258], ["Pd", "6c", 0, 0, 0.3756], ["In", "3a", 0, 0, 0], ["Sn", "3b", 0, 0, 0.5]], "relaxed_in": "r²SCAN", "starting_structure": "a calculated one from the Alexandria database"}, "ground_state": {"method": "r²SCAN", "program": "dft", "energy_above_hull_meV_per_atom": 0, "magnetic_order": "none"}, "notes_on_the_results": {"notes": ["The free electrons' plasma energy is 6.79 eV (7.1 across c and 6.1 along c). The plasmon is given for light polarised across c, where the crystal conducts best. That polarisation's ε₁ first rises through zero at 2.45 eV, but with an ε₂ of 3.3 that is too damped to count as a plasmon. With such a loss a zero counts only if its width is under a fifth of its energy, and this one's width is 0.51 eV. The lowest zero that is sharp, or has little loss, is the plasmon at 11.97 eV.", "Up to 8 eV, the mean ε₂ of the transitions between bands has a local peak of 11 at 3.4 eV. For light polarised across c, the ε₂ of the transitions between bands is already over 1 at 0.3 eV, the lowest energy that is looked at, so no onset is given. A clear window, in which it stays under 1 just above the plasmon, is looked for only where the plasmon lies under 5 eV.", "At 633 nm, depending on the polarisation, it reflects 77% across c and 80% along c, a contrast of 3 points.", "Between 0.5 and 5 eV, a small sphere of it in water absorbs with its most prominent peak at 2.20 eV, where its cross-section for each volume is 73 μm² per μm³ and ε is −3.8 + 3.1i for the polarisation that absorbs most. The sphere's plasmon needs ε₁ near −3.5 and a small ε₂.", "From 6.12 eV to 6.33 eV, ε₁ is negative for one polarisation and positive for another, and that is the widest of several such stretches. But to count as hyperbolic it has to be larger in size than ε₂ in both, and no such range is 0.05 eV wide. Within that stretch it comes nearest at 6.21 eV, where ε is −0.07 + 4.4i across c and 0.07 + 4.3i along c."]}, "run_times": {"this_property": ["r²SCAN single point with independent-particle optics (8 atoms, 500 k-points, 122 bands, k·p interpolation between the k-points): 2.2 min on 4 vCPUs (AMD EPYC)."]}}